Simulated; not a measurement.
{"title": "On fluorinated wurtzite ZnO(10-10), with 11.9 F per nm², one Zn atom takes 1 H in exchange for the surface's halide", "sort": "ligand exchange", "process": "A model of a step in thermal atomic layer etching. Materials and reagents are varied systematically, so this pair needn't be a known or workable etch.", "surface": "fluorinated wurtzite ZnO(10-10), with 11.9 F per nm². The reacting atom is one of the top Zn atoms, chosen for its bonds to F. It starts with 4 F and 1 O as neighbours, of which no F is terminal.", "notation": "Each energy is that of its equation's right side less the left, so it's negative where energy is released. What isn't in square brackets is a gas.", "series": [{"series": "On fluorides and fluorinated surfaces, a metal atom takes 1 H in exchange for the surface's halide", "what_changes": "the surface", "here": "fluorinated wurtzite ZnO(10-10), with 11.9 F per nm²"}, {"series": "On fluorinated wurtzite ZnO(10-10), with 11.9 F per nm², one Zn atom takes 1 of an anionic ligand in exchange for the surface's halide", "what_changes": "the ligand", "here": "H"}, {"series": "On fluorinated wurtzite ZnO(10-10), with 11.9 F per nm², one Zn atom takes one H after another", "what_changes": "their number", "here": 1}], "method": {"slab": "The slab was cut from the bulk crystal, with 4 bilayers, of which the lowest 2 are held. Some of the top layer's O were each exchanged for two F, at places that were sought with the learned potential PET-MAD and ranked in r²SCAN+rVV10. That layer is an oxyfluoride, with about a quarter of the F below the surface. Its back has the same ending, which is held too. For this record DFT relaxed all but the 72 held atoms of the slab's 144 (Zn₆₄O₄₈F₃₂), in a periodic cell of 12.23 by 12.23 Å at 116° (1.34 nm²) that is 32.5 Å high.", "dft": "Plane-wave PAW DFT in our DFT code, with a cutoff of 570 eV (around which the plane waves fade out), the Γ point alone, Gaussian smearing of 0.02 eV and a dipole correction. Each gas is one molecule in a box, at the same cutoff. Structures were converged on r²SCAN+rVV10's own forces, to 0.03 eV/Å unless a doubt says otherwise, by our optimiser, in which a learned potential only chooses the next point. Each energy is then a single point with a search for lower electronic states, magnetic ones included. The values in HSE06-D3(BJ), rev-vdW-DF2, RPBE and ωB97M-V are such single points on r²SCAN+rVV10's structures, and not those methods' own minima or saddles. RPBE has no dispersion term, so can put a state that dispersion binds, as it does a large adsorbed molecule, far too high.", "search": "Each changed surface was searched with the potential PET-MAD-S 1.6, learned from r²SCAN without spin, with D3(BJ) added, in 144 to 624 relaxations from random starts, short hot dynamics, ligands placed anew and hops of anions. Only forms in which every ligand is whole and bonded to the reacting atom, and no other metal atom has moved by over 1.6 Å, were counted. Those counts include a deeper search, from new starts and with more moves of anions, for the surface without its Zn atom and 2 F. The vacancy was also searched without the limit on moves, which gained 0.1 eV at most. More starts were then made from these states' forms and their relatives' (with other ligands, or more or fewer, on this slab or a like one), and most were first relaxed and ranked with a second learned potential. Such a start led DFT to the given form of [the surface with 1 H on its Zn atom and 1 F fewer]. This record's counts and times leave out that ranking, and the starts that weren't kept. Molecules' shapes and spins were searched with the learned potential OrbMol-v2. DFT relaxed the lowest one or few of each, and its own lowest is given. A lower form may exist."}, "known_errors": ["This sort missed our check against the temperatures at which chlorosilanes and TiCl₄ begin to etch fluoride powders, which tests only an order. Over 17 cases, the energy of an atom's whole removal from one flat face in r²SCAN+rVV10 put 28 of 38 like pairs (74%) in the measured order, where the mark was 75% and chance gives 50%. Those cases rest on seven slabs, and no other ligand or sort of surface was tested.", "A search with twice the effort and another seed led DFT to a form of one of the changed surfaces over 0.1 eV lower in 11 of 46 repeated cases (by up to 1.33 eV). Those repeats were made without any deeper search. On halides, slabs with 1.5 to 2.1 times the atoms changed 12 cases' energies by 0.076 eV on average (2.1% of their mean size), and by at most 0.22. VASP, on the same structures and where it found the same total moments, changed 26 cases' energies by 0.035 eV on average (1.3% of their mean size), and by at most 0.18. A finer k-mesh changed 24 cases' energies by 0.007 eV on average (0.2% of their mean size), and by at most 0.08.", "With two or more ligands on the atom, one search alone can miss a far lower form. ", "Molecules and crystals passed our check of the changes between like cases, against measured or tabulated enthalpies, which include the vibrations that these energies lack. r²SCAN+rVV10's mean errors, with their shares of the enthalpies' mean size, were 0.17 eV (5%) for 19 sublimations of halides, 0.10 eV (9%) for 13 gaseous dimers and adducts, 0.31 eV (33%) for 9 gas reactions that each exchange two to four F for Cl (half of it from InF₃ alone) and 0.33 eV (35%) for 4 reactions that form gaseous acetylacetonates. In the first two groups its values mostly lie above the enthalpies. On r²SCAN+rVV10's structures the four shares were 4, 8, 50 and 52% in HSE06-D3(BJ); 11, 10, 39 and 46% in rev-vdW-DF2; 43, 42, 41 and 53% in RPBE; 4, 5, 35 and 24% in ωB97M-V.", "Energies are electronic ones, extrapolated to no smearing, with no zero-point, thermal or entropy terms and no spin–orbit coupling. They hold for this slab and coverage, and the slab's size wasn't varied for this case.", "These are differences between minima. No barrier was calculated, nor any decomposition of the ligands, and each gas is the one written molecule, though some would condense or form larger ones."], "values": [{"quantity": "energy to take up the last ligand from its acid", "definition": "[the starting surface] + H₂ → [the surface with 1 H on its Zn atom and 1 F fewer] + HF", "eV": {"r²SCAN+rVV10": 0.84, "HSE06-D3(BJ)": 0.69, "rev-vdW-DF2": 0.77, "RPBE": 0.5, "ωB97M-V": 0.83}, "agreement": "The 4 methods with dispersion agree on the sign, and span 0.15 eV, or 18% of r²SCAN+rVV10's value. RPBE, without dispersion, has the same sign as r²SCAN+rVV10."}, {"quantity": "energy for the atom to leave with its ligands", "definition": "[the surface with 1 H on its Zn atom and 1 F fewer] → [the surface without its Zn atom and 2 F] + ZnHF", "eV": {"r²SCAN+rVV10": 2.17, "HSE06-D3(BJ)": 2.05, "rev-vdW-DF2": 1.66, "RPBE": 1.09, "ωB97M-V": 2.02}, "agreement": "The 4 methods with dispersion agree on the sign, and span 0.51 eV, or 24% of r²SCAN+rVV10's value. RPBE, without dispersion, has the same sign as r²SCAN+rVV10."}, {"quantity": "energy for the atom to leave as its plain halide", "definition": "[the starting surface] → [the surface without its Zn atom and 2 F] + ZnF₂", "eV": {"r²SCAN+rVV10": 2.76, "HSE06-D3(BJ)": 2.6, "rev-vdW-DF2": 2.21, "RPBE": 1.41, "ωB97M-V": 2.68}, "agreement": "The 4 methods with dispersion agree on the sign, and span 0.55 eV, or 20% of r²SCAN+rVV10's value. RPBE, without dispersion, has the same sign as r²SCAN+rVV10."}, {"quantity": "energy of the whole removal from this site", "definition": "[the starting surface] + H₂ → [the surface without its Zn atom and 2 F] + ZnHF + HF", "eV": {"r²SCAN+rVV10": 3.01, "HSE06-D3(BJ)": 2.74, "rev-vdW-DF2": 2.43, "RPBE": 1.58, "ωB97M-V": 2.86}, "agreement": "The 4 methods with dispersion agree on the sign, and span 0.58 eV, or 19% of r²SCAN+rVV10's value. RPBE, without dispersion, has the same sign as r²SCAN+rVV10."}, {"quantity": "energy to take up the last ligand from another reagent", "definition": "[the starting surface] + SiH₄ → [the surface with 1 H on its Zn atom and 1 F fewer] + SiH₃F", "eV": {"r²SCAN+rVV10": -0.31, "HSE06-D3(BJ)": -0.31, "rev-vdW-DF2": -0.33, "RPBE": -0.48, "ωB97M-V": -0.27}, "agreement": "The 4 methods with dispersion agree on the sign, and span 0.06 eV, or 19% of r²SCAN+rVV10's value. RPBE, without dispersion, has the same sign as r²SCAN+rVV10."}, {"quantity": "energy of the whole removal from this site by that reagent", "definition": "[the starting surface] + SiH₄ → [the surface without its Zn atom and 2 F] + ZnHF + SiH₃F", "eV": {"r²SCAN+rVV10": 1.86, "HSE06-D3(BJ)": 1.74, "rev-vdW-DF2": 1.33, "RPBE": 0.61, "ωB97M-V": 1.75}, "agreement": "The 4 methods with dispersion agree on the sign, and span 0.53 eV, or 28% of r²SCAN+rVV10's value. RPBE, without dispersion, has the same sign as r²SCAN+rVV10."}], "notes": ["In the search for the surface with 1 H on its Zn atom and 1 F fewer, the learned potential met a form 0.65 eV below the given one, in which a ligand broke up or bonded to another atom than a metal's, and which DFT didn't calculate. That form was passed over, so the state may be metastable.", "With 1 H, 1 of the surface's own O has changed site. That state's energy includes this, on which the methods can differ much.", "With 1 H, the Zn atom has moved 4.3 Å from its site, and is already partly removed.", "Around the vacancy, 1 of the surface's own O has changed site. That state's energy includes this, on which the methods can differ much."], "states": {"about": "All of these are r²SCAN+rVV10's, unless a key names another method. An atom's number is its place in the cell, and a bonded neighbour is any atom within about 1.3 times the sum of the covalent radii. A slab's gap and edges are those of the whole thin slab at its k-points, surface states and underside included, so they aren't the material's own. Where a molecule has no bound empty level, its LUMO is a state of its box. The dipole is the whole cell's, and is positive where its positive end is on top. Numbers differ from state to state. Positions are those of the reacting atom, its ligands and their bonded neighbours, or of the atoms around a vacancy, with the vacuum along +z.", "each": [{"state": "the starting surface", "formula": "Zn₆₄O₄₈F₃₂", "bonded_neighbours_Å": {"Zn131": "F139 1.92, F144 1.94, F122 2.08, F107 2.23, O117 2.01"}, "bonds_that_tie_it_to_the_surface_Å": {"Zn131": [1.92, 1.94, 2.01, 2.08, 2.23]}, "bader_charges_e": {"Zn131": 1.46}, "gap_eV": {"r²SCAN+rVV10": 1.79, "HSE06-D3(BJ)": 3.08}, "band_edges_from_the_vacuum_eV": {"r²SCAN+rVV10": {"highest_filled": -7.93, "lowest_empty": -6.14}, "HSE06-D3(BJ)": {"highest_filled": -8.88, "lowest_empty": -5.8}}, "dipole_e_Å": -0.04, "positions_Å": "F107 -1.09 4.79 15.83; O117 0.61 7.13 16.27; F122 1.87 4.48 16.88; Zn131 0.19 5.58 17.47; F139 -0.90 4.21 18.26; F144 0.99 6.71 18.82"}, {"state": "the surface with 1 H on its Zn atom and 1 F fewer", "formula": "Zn₆₄HO₄₈F₃₁", "other_starts_relaxed_by_dft_lie_higher_by_eV": [0.25, 0.25, 0.38, 0.38], "bonded_neighbours_Å": {"Zn131": "H144 1.63, F143 1.86, F138 1.92, O126 2.06"}, "bonds_that_tie_it_to_the_surface_Å": {"Zn131": [1.86, 1.92, 2.06]}, "ligands'_bonds_to_metal_atoms_Å": ["H: H144–Zn131 1.63, H144–Zn133 1.66"], "rise_from_its_starting_place_Å": 1.41, "bader_charges_e": {"Zn131": 1.25, "H144": -0.36}, "gap_eV": {"r²SCAN+rVV10": 1.79, "HSE06-D3(BJ)": 3.09}, "band_edges_from_the_vacuum_eV": {"r²SCAN+rVV10": {"highest_filled": -7.65, "lowest_empty": -5.86}, "HSE06-D3(BJ)": {"highest_filled": -8.59, "lowest_empty": -5.5}}, "dipole_e_Å": 0.16, "positions_Å": "O126 -0.61 9.99 17.28; Zn131 0.64 9.61 18.88; Zn133 2.09 8.28 17.25; F138 2.03 10.92 18.67; F143 -0.70 10.28 19.99; H144 1.31 8.14 18.71"}, {"state": "H₂", "formula": "H₂", "bonded_neighbours_Å": {"H1": "H2 0.74"}, "bader_charges_e": {"H1": 0.0, "H2": 0.0}}, {"state": "HF", "formula": "HF", "bonded_neighbours_Å": {"H1": "F2 0.92"}, "bader_charges_e": {"H1": 0.72, "F2": -0.72}}, {"state": "the surface without its Zn atom and 2 F", "formula": "Zn₆₃O₄₈F₃₀", "other_starts_relaxed_by_dft_lie_higher_by_eV": [0.12, 0.54, 0.57], "bonded_neighbours_Å": {"F141": "Zn113 2.04, Zn101 2.05, Zn132 2.16", "F122": "Zn110 1.92, Zn115 1.98", "Zn113": "O126 1.84, O97 1.94, F124 1.99, F141 2.04", "Zn112": "O127 1.84, O95 1.94, F124 1.99, F106 2.04", "Zn101": "O99 1.93, O79 1.94, O76 1.96, F141 2.05", "Zn135": "O128 1.86, O120 1.96, F139 1.93, F106 2.23", "Zn91": "O78 1.94, O96 1.94, O76 1.95, F106 2.04", "O117": "Zn90 1.93, Zn109 1.94, Zn132 1.97, Zn130 2.05"}, "gap_eV": {"r²SCAN+rVV10": 1.8, "HSE06-D3(BJ)": 3.09}, "dipole_e_Å": 0.03, "positions_Å": "Zn91 -0.54 4.08 14.19; Zn101 1.22 6.85 14.25; Zn112 -2.98 5.39 16.13; Zn113 -1.09 8.41 16.19; O117 2.30 10.07 16.04; F122 2.46 4.15 17.10; Zn135 -1.55 2.36 17.23; F141 0.70 7.43 16.14"}, {"state": "ZnHF", "formula": "ZnHF", "bonded_neighbours_Å": {"Zn1": "H2 1.47, F3 1.73"}, "bader_charges_e": {"Zn1": 0.97, "H2": -0.25, "F3": -0.72}, "homo_lumo_gap_eV": {"r²SCAN+rVV10": 7.76, "HSE06-D3(BJ)": 8.49}, "positions_Å": "Zn1 7.95 7.89 7.98; H2 7.31 6.58 7.76; F3 8.71 9.42 8.24"}, {"state": "ZnF₂", "formula": "ZnF₂", "bonded_neighbours_Å": {"Zn1": "F3 1.71, F2 1.71"}, "bader_charges_e": {"Zn1": 1.36, "F3": -0.68}}, {"state": "SiH₄", "formula": "SiH₄", "bonded_neighbours_Å": {"Si1": "H2 1.48, H4 1.48, H3 1.48, H5 1.48"}, "bader_charges_e": {"Si1": 2.77, "H5": -0.69}}, {"state": "SiH₃F", "formula": "SiH₃F", "bonded_neighbours_Å": {"Si1": "H3 1.48, H2 1.48, H4 1.48, F5 1.60"}, "bader_charges_e": {"Si1": 2.96, "H4": -0.7, "F5": -0.87}}]}, "run_times": ["r²SCAN+rVV10 relaxation in our DFT code, with the learned potential PET-MAD choosing the steps, 13 runs (141 to 144 atoms): 41 to 119 s each on 16 vCPUs (AMD EPYC, AMD EPYC 9755, Intel Xeon, Intel Xeon 6975P-C).", "r²SCAN+rVV10 single point in our DFT code, with a search for lower electronic states, 13 runs (141 to 144 atoms): 67 to 169 s each on 16 vCPUs (AMD EPYC, AMD EPYC 9755, Intel Xeon 6975P-C).", "search for low forms with the learned potential PET-MAD and D3(BJ), 6 runs (141 to 144 atoms): 908 to 4,819 s each on 16 vCPUs (AMD EPYC, Intel Xeon).", "search for low forms with the learned potential PET-MAD and D3(BJ) (144 atoms): 1,918 s on 32 vCPUs (AMD EPYC).", "rev-vdW-DF2 single point in our DFT code, with a search for lower electronic states, 4 runs (141 to 144 atoms): 48 to 150 s each on 16 vCPUs (AMD EPYC, AMD EPYC 9755, Intel Xeon 6975P-C).", "RPBE single point in our DFT code, with a search for lower electronic states, 4 runs (141 to 144 atoms): 33 to 103 s each on 16 vCPUs (AMD EPYC, AMD EPYC 9755, AMD EPYC 9R45).", "HSE06-D3(BJ) single point in our DFT code, with a search for lower electronic states (144 atoms): 15 s on one H200.", "ωB97M-V single point in our DFT code, with a search for lower electronic states (144 atoms): 29 s on one H200.", "HSE06-D3(BJ) single point in our DFT code, with a search for lower electronic states (144 atoms): 18 s on one H100.", "ωB97M-V single point in our DFT code, with a search for lower electronic states (144 atoms): 35 s on one H100.", "search for a molecule's low forms with the learned potential OrbMol-v2, 6 runs (2 to 5 atoms): 10 to 16 s each on 8 vCPUs (AMD EPYC, Intel Xeon).", "r²SCAN+rVV10 relaxation of a molecule in our DFT code, with the learned potential OrbMol-v2 choosing the steps, 6 runs (2 to 5 atoms): 10 to 37 s each on 16 vCPUs (AMD EPYC).", "r²SCAN+rVV10 single point of a molecule in our DFT code, with a search for lower electronic states, 6 runs (2 to 5 atoms): 30 to 86 s each on 8 vCPUs (AMD EPYC).", "rev-vdW-DF2 single point of a molecule in our DFT code, with a search for lower electronic states, 6 runs (2 to 5 atoms): 16 to 39 s each on 8 vCPUs (AMD EPYC).", "RPBE single point of a molecule in our DFT code, with a search for lower electronic states, 6 runs (2 to 5 atoms): 8 to 21 s each on 8 vCPUs (AMD EPYC).", "HSE06-D3(BJ) single point of a molecule in our DFT code, with a search for lower electronic states, 6 runs (2 to 5 atoms): 19 to 47 s each on 8 vCPUs (AMD EPYC).", "ωB97M-V single point of a molecule in our DFT code, with a search for lower electronic states, 6 runs (2 to 5 atoms): 60 to 215 s each on 8 vCPUs (AMD EPYC).", "HSE06-D3(BJ) single point in our DFT code, with a search for lower electronic states, 2 runs (141 atoms): 345 to 509 s each on 16 vCPUs (AMD EPYC, Intel Xeon).", "ωB97M-V single point in our DFT code, with a search for lower electronic states, 2 runs (141 atoms): 937 to 1,202 s each on 16 vCPUs (AMD EPYC)."]}